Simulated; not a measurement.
{"formula": "Na15Pb4", "space_group": "I-43d", "property": "magnetic moments under pressure", "method": {"name": "r²SCAN, from cells of slightly less and more volume with the shape and atoms relaxed, at 0 K", "program": "dft", "known_error": "In our tests of r²SCAN on three strongly magnetic metals, the net moment's fall with pressure was within 12% of the measured one in two of them, but three times too small in YFe₂, and in 29 crystals whose d ln m/d ln V was 1 or more, another meta-GGA found no magnetic order in half, and typically differed by a factor of two in the rest."}, "notes": ["The values leave out spin–orbit coupling."], "caution": "The crystal's structure or ground state is in some doubt; see the notes after the results.", "structure": {"cell": {"a": 13.204}, "sites": [["Na", "12a", 0.375, 0, 0.25], ["Na", "48e", 0.0392, 0.3761, 0.1517], ["Pb", "16c", 0.2083, 0.2083, 0.2083]], "relaxed_in": "r²SCAN", "starting_structure": "a measured one from the Crystallography Open Database"}, "values": {"log_moment_slope_with_log_volume": 2.38, "hydrostatic_bulk_modulus_GPa": 14.6}, "ground_state": {"method": "r²SCAN", "program": "dft", "energy_above_hull_meV_per_atom": 0, "magnetic_order": "ferromagnetic", "kind_of_order_is_decided_in_this_method": false}, "notes_on_the_results": {"notes": ["With 2% less and more volume (steps of 0.02 in ln V), and the shape and atoms relaxed, in the same magnetic order, the pressure changes by +0.30 and −0.28 GPa, which is a bulk modulus of 14.6 GPa.", "The integral of the spin density's size, which is 0.05 μB per atom, changes by −5.47% when squeezed and by +4.03% when stretched, so d ln m/d ln V is 2.38. The net moment changes by −0.035 and +0.024 μB per formula unit.", "The remaining notes are on the crystal's structure and ground state.", "The magnetic order is undecided, since the lowest states are too close to rank with confidence. DFT often gives a metal weak moments that the real one lacks, so this one's may not be real.", "The moments vanish in a run with spin–orbit coupling, so the magnetic order that is given may exist only without it."]}, "run_times": {"this_property": ["r²SCAN relaxation in a fixed cell, 3 runs (38 atoms, 5×5×5 k-mesh, spin-polarised): from 2.7 min (2 steps) to 3.5 min (3 steps) on 16 vCPUs (AMD EPYC), summing to 9.6 min."]}}